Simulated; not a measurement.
{"property": "capture of carriers at a defect's level", "host": "crystalline InGaZnO₄, with Ga and Zn ordered in rows", "formula": "InGaZnO4", "space_group": "P2/m", "defect": "W on a site of In next to Zn on a site of Ga", "symbol": "W_In–Zn_Ga", "level": "(+2/+1)", "lies_on": "site 2 of In's 2 kinds (6 O at a mean 2.19 Å in the crystal)", "series": ["Capture at the levels of W_In–Zn_Ga in crystalline InGaZnO₄, with Ga and Zn ordered in rows", "Capture at the (+2/+1) level of W_In in crystalline InGaZnO₄, with Ga and Zn ordered in rows, alone and with a neighbouring defect", "Capture at the (+2/+1) level of Zn_Ga in crystalline InGaZnO₄, with Ga and Zn ordered in rows, alone and with a neighbouring defect"], "method": "Every value is calculated by DFT, and not measured, in our plane-wave PAW DFT code. Each is under its method's name: the screened hybrid HSE06; DD-r²SCAN, which is r²SCAN with a share of 1/ε∞ = 0.247 of unscreened exact exchange; the middle-range hybrid HISS; or plain r²SCAN, whose gap is too narrow. The cell has 168 sites, on r²SCAN's lattice, with one mean-value k-point and smooth cutoffs centred on 510 eV (HSE06 and HISS) and 540 eV (DD-r²SCAN and r²SCAN). Each charge's start came from a search of many sites, shapes and spins in r²SCAN and HSE06, on an earlier build. HSE06 relaxed those starts. To find two states that a downhill path joins, one charge's structure is then given the other charge and relaxed. Each method relaxed both states at those spins, and followed each along the line through the minima, with closed shells kept unpolarised. Lower electronic states were searched for at both minima's structures, and not at the other points. The points take a looser SCF tolerance than the default, which moved a test's energy by under 0.2 meV. Where the carrier leaves its orbital on the defect, the difference of the two curves is extended as a straight line. Levels have Kumagai and Oba's correction (Phys. Rev. B 89, 195205), and count from that method's own band edges. The ions beyond the cell are added, as a second vibration that a point charge displaces, to the relaxation energies, Huang–Rhys factors, light, barriers and cross-sections. Cross-sections follow Alkauskas, Yan and Van de Walle (Phys. Rev. B 90, 075202), on each method's anharmonic curves. All take HSE06's electron–phonon coupling with the bands within 26 meV of the edge, uncorrected for the cell's charge, and a point charge's Sommerfeld factor at HSE06's harmonic mean mass. That analysis is by our own code. There is no spin–orbit coupling, dispersion term, vibrational entropy or narrowing of the gap by vibrations.", "lab_check": {"result": "This kind missed most of the marks that were set before it was compared with measurements. Only its levels passed. The figures are HSE06's, mostly for Si, Ge and GaN, and no gate oxide or silicon nitride was checked.", "levels": "Passed in HSE06 and DD-r²SCAN, and missed in the other two. 55 of 57 were found, and missed by 0.13 eV on average (10% of the gap), and by up to 0.67. DD-r²SCAN's missed by 0.13, HISS's by 0.18 and r²SCAN's by 0.28. Differences within a host missed by 0.14 eV, which is 90% of their mean size, though those over 0.2 eV had the right sign in 93% of pairs. The only three in oxides (Ga₂O₃ and ZnO) were all about 0.4 eV too shallow (34 to 71% of their depth). HSE06's gaps of GaN and AlN are 8% too narrow, and the other hybrids' 5 to 16% too wide. Oxides' gaps may be further off.", "relaxation_energies": "Missed. 20 were too large by 0.17 eV on average (53% of the measured mean), as an offset and not a factor, and the other hybrids' were larger still. In GaN about 0.07 eV of that comes from how the measured ones are defined. Changes within a host were good to 28%, and those over 0.1 eV had the right sign in 96% of pairs. Ten phonon energies were 37% too low, largely as they leave out the ions beyond the cell.", "light": "Missed. All 16 energies were too low, by 0.45 eV on average (17%; DD-r²SCAN's missed by 12% and HISS's by 11%) and by up to 1.3 in ZnO, though changes over 0.2 eV within a host all had the right sign. Ten widths in GaN were within 11% on average, but their order was unreliable.", "cross_sections": "Missed badly. 30 of 44 got a value. The 16 that release under three times their relaxation energy were off by a median factor of 10, and by up to 10⁵. The other 14 were off by a median factor of about 6,000, and by up to 10¹⁰ or more, nearly all too low, as were all 7 at attractive centres.", "barriers": "Missed. The cross-sections' own had a value for only 11, which missed by 0.02 eV on average, or as much as their size. Of the 16 classical barriers on the curves, 8 were under 0.1 eV, and the rest were 0.12 to 2.3 eV. So a high barrier or a small cross-section here doesn't show that the real capture is slow."}, "known_error": "A random sample, of 69 levels of 25 defects, was repeated in HSE06 in a cell about twice as large, at one k-point. In gaps over 2 eV the levels moved by 0.3% of the gap on average, the relaxation energies by 1.5% of their mean and the barriers by 5% of theirs. In narrower gaps those were 1.3%, 7% and 27%, the last mostly in a few cases. Cross-sections typically moved under twofold, but at worst by over 10⁵ (in Ge). By the later, fuller set of those repeats, about one in nine distances between the minima, and one in seven Huang–Rhys factors, moved by 10% or more. Searching 26 crossings in all coordinates changed their barriers by about 20% of their mean, and lowered 5 by over 0.1 eV. In a small cell, VASP's HSE06 repeated 172 sums of the two relaxation energies to 0.3% of their mean in the wider gaps, and to 0.5% in the narrower. In one more it ended in another electronic state, and was 55% higher. A barrier that rests on an extended curve is rough. Searching 61 defects again, with three times the random moves, found a lower state at 7 of their 183 stable charges (4%).", "definitions": "Q is the mass-weighted distance along the straight line from the higher charge's minimum (x = 0) to the lower's (x = 1). A charge's relaxation energy is its energy at the other's structure above its own minimum. Its phonon energy is from the cell's curvature along Q about that minimum, and its Huang–Rhys factor counts the phonons in its relaxation. A barrier on the curves is the least classical energy at which the two states meet, with the carrier at its band's edge. Tunnelling or a crossing off the line can make a real activation energy far lower, and a repulsive centre's field adds to it. Marcus's is (released − λ)²/4λ, for the mean relaxation energy λ, where the two are within twofold. A capture is inverted if it releases more than the final charge's relaxation energy. Light's energies are vertical ones, between the level and that band's edge. They're given where they lie in the gap and both charges keep the carrier on the defect, and don't show that it glows. A width is at half height, for a Gaussian. It takes one vibration along the line for all those in the cell, and so is narrower than they would give wherever soft and stiff ones both take part. A cross-section is for direct capture by many phonons alone, into one final structure, and is the coefficient over √(3kT/m), with the density-of-states mass. It leaves out capture through excited or hydrogen-like states, other vibrations, Auger capture and light, so a real one can be far larger. The carrier is taken to be in its band, though many oxides trap holes by themselves. A host's atom between the sites, with an empty site beside it, has sometimes just swung aside by about 1 Å, with its bonds whole. A small v is a vacancy.", "band_gap_eV": {"HSE06": 3.02, "DD-r²SCAN": 4.08, "HISS": 4.04, "r²SCAN": 1.79}, "level_above_valence_band_eV": {"HSE06": 2.38, "DD-r²SCAN": 2.81, "HISS": 2.72, "r²SCAN": 1.59}, "distance_between_the_minima_u½Å": {"HSE06": 7.42, "DD-r²SCAN": 7.24, "HISS": 6.79, "r²SCAN": 7.43}, "longest_move_of_an_atom_Å": {"HSE06": 0.54, "DD-r²SCAN": 0.51, "HISS": 0.47, "r²SCAN": 0.54}, "part_of_each_relaxation_energy_from_ions_beyond_the_cell_eV": 0.26, "states": [{"charge": 2, "net_spin_μB": 0, "structure_in_HSE06": "One W lies on a 6-fold site of In, with 6 O at 1.81 to 2.08 Å. One Zn lies on a 5-fold site of Ga, with 5 O at 1.96 to 2.19 Å. Those two atoms are 3.66 Å apart. Of the host's other atoms, these have drawn together: In–O from 3.38 to 2.39 Å.", "relaxation_energy_eV": {"HSE06": 1.09, "DD-r²SCAN": 1.17, "HISS": 1.21, "r²SCAN": 0.94}, "phonon_energy_meV": {"HSE06": 18, "DD-r²SCAN": 18, "HISS": 18, "r²SCAN": 17}, "Huang_Rhys_factor": {"HSE06": 51.0, "DD-r²SCAN": 55.0, "HISS": 57.0, "r²SCAN": 44.0}}, {"charge": 1, "net_spin_μB": 1, "structure_in_HSE06": "One W lies on a 6-fold site of In, with 6 O at 1.87 to 2.07 Å. One Zn lies on a 5-fold site of Ga, with 5 O at 1.96 to 2.23 Å. Those two atoms are 3.67 Å apart.", "relaxation_is_a_rough_one_from_an_extended_curve_in": "HSE06 and r²SCAN", "relaxation_energy_eV": {"HSE06": 1.16, "DD-r²SCAN": 1.26, "HISS": 1.34, "r²SCAN": 0.93}, "phonon_energy_meV": {"HSE06": 17, "DD-r²SCAN": 17, "HISS": 17, "r²SCAN": 16}, "Huang_Rhys_factor": {"HSE06": 57.0, "DD-r²SCAN": 62.0, "HISS": 65.0, "r²SCAN": 44.0}}], "electron_capture": {"reaction": "W_In–Zn_Ga(+2) + e⁻ → W_In–Zn_Ga(+1)", "centre": "attractive", "energy_released_eV": {"HSE06": 0.64, "DD-r²SCAN": 1.27, "HISS": 1.32, "r²SCAN": 0.2}, "barrier_rests_on_an_extended_curve_in": "r²SCAN", "barrier_on_the_curves_eV": {"HSE06": 0.09, "DD-r²SCAN": 0.0, "HISS": 0.0}, "Marcus's_barrier_eV": {"HSE06": 0.05, "DD-r²SCAN": 0.0, "HISS": 0.0, "r²SCAN": 0.14}, "absorbed_light_that_frees_the_carrier_eV": {"HSE06": 1.73, "DD-r²SCAN": 2.44, "HISS": 2.53, "r²SCAN": 1.15}, "doubts_on_the_cross_section": "A value over 1.7e-13 cm² passes what s-wave scattering allows at 300 K, so it only shows that the capture is very fast.", "direct_multiphonon_cross_section_at_300_K_cm²": {"HSE06": 2.4e-14, "DD-r²SCAN": 6e-13, "HISS": 4.8e-13, "r²SCAN": 2.9e-16}, "its_range_among_the_hybrids_in_decades": 1.4, "in_HSE06": {"coupling_eV_per_u½Å": 0.024, "coupling_taken_at": "W_In–Zn_Ga(+1)", "Sommerfeld_factor_at_300_K": 14.0, "coefficient_at_300_K_cm³_per_s": 5.6e-07, "cross_section_cm²": {"150 K": 8.4e-15, "450 K": 3.3e-14}, "its_activation_energy_near_300_K_eV": 0.03}}, "hole_capture": {"reaction": "W_In–Zn_Ga(+1) + h⁺ → W_In–Zn_Ga(+2)", "centre": "repulsive", "energy_released_eV": {"HSE06": 2.38, "DD-r²SCAN": 2.81, "HISS": 2.72, "r²SCAN": 1.59}, "Marcus's_barrier_eV": {"HSE06": 0.35, "DD-r²SCAN": 0.53, "HISS": 0.41, "r²SCAN": 0.11}, "emitted_light_eV": {"HSE06": 1.29, "DD-r²SCAN": 1.64, "HISS": 1.51, "r²SCAN": 0.64}, "its_width_at_0_K_eV": {"HSE06": 0.36, "DD-r²SCAN": 0.37, "HISS": 0.39, "r²SCAN": 0.35}, "absorbed_light_that_frees_the_carrier_eV": {"DD-r²SCAN": 4.07}, "doubts_on_the_cross_section": "In r²SCAN the curves cross close to the minimum at which the coupling was taken, where a coupling that is linear in the move vanishes, so the cross-section may be off tenfold or more, mostly by being too small.", "direct_multiphonon_cross_section_at_300_K_cm²": {"HSE06": "under 1e-24", "DD-r²SCAN": "under 1e-24", "HISS": "under 1e-24", "r²SCAN": 1.1e-22}, "in_HSE06": {"coupling_eV_per_u½Å": 0.0031, "coupling_taken_at": "W_In–Zn_Ga(+1)", "Sommerfeld_factor_at_300_K": 0.00055}}, "agreement_between_methods": {"the_level_lies": {"in the gap's upper half": "HSE06, DD-r²SCAN, HISS and r²SCAN"}, "the_lower_barrier_on_the_curves_is": {"the electron's": "HSE06, DD-r²SCAN and HISS", "neither, within 0.05 eV or both too high": "r²SCAN"}, "the_electron's_capture_is": {"not inverted": "HSE06, HISS and r²SCAN", "inverted": "DD-r²SCAN"}, "the_hole's_capture_is": {"inverted": "HSE06, DD-r²SCAN, HISS and r²SCAN"}, "range_of_λ_among_the_hybrids_as_percent_of_its_mean": 12}, "atoms_in_HSE06": {"orbital_that_takes_the_carrier": "By Löwdin's projections at x = 0.4 and one k-point, which can make like atoms differ, it has 64% on W1 (mostly d) and 5% on O2 (mostly p), and 2% on the half of the atoms that is furthest from the defect.", "bonds_and_near_distances_that_change_most_Å_from_+2_to_+1": ["In2–O12 2.389 → 3.232", "O11–In1 2.518 → 3.311", "O11–Ga1 2.999 → 2.262", "O12–Ga2 2.938 → 2.243", "O1–In2 2.843 → 2.395", "In1–O2 2.521 → 2.206"], "columns": "atom | place at x = 0, in Å from the defect's middle | move to x = 1, in Å | moments at x = 0 and 1, in μB | Bader charges likewise", "nearest_atoms": ["W1 | 0.79 -0.46 -1.59 | 0.02 -0.03 -0.01 | 0.00 0.78 | 3.23 2.90", "O1 | -0.43 0.41 -0.57 | -0.14 -0.08 -0.09 | 0.00 -0.01 | -1.17 -1.24", "O2 | -0.53 -1.27 -2.62 | -0.16 -0.15 0.00 | 0.00 0.03 | -1.22 -1.30", "O3 | 0.97 -2.03 -0.58 | -0.16 -0.19 0.04 | 0.00 0.03 | -1.24 -1.31", "O4 | -2.48 -0.50 1.80 | -0.01 -0.01 0.00 | 0.00 0.00 | -1.31 -1.32", "O5 | -0.85 2.42 1.67 | -0.01 -0.01 0.01 | 0.00 0.00 | -1.33 -1.33", "O6 | 0.89 -0.58 1.80 | -0.02 0.01 -0.05 | 0.00 0.00 | -1.31 -1.32", "O7 | 2.34 0.39 -0.66 | 0.00 0.01 0.02 | 0.00 0.04 | -1.29 -1.29", "O8 | 0.88 1.19 -2.73 | -0.01 0.06 0.01 | 0.00 0.03 | -1.31 -1.32", "O9 | 2.32 -1.30 -2.72 | -0.10 -0.03 0.03 | 0.00 0.00 | -1.33 -1.31", "O10 | -0.86 0.43 3.75 | -0.01 0.00 0.00 | 0.00 0.00 | -1.34 -1.34", "In1 | -0.88 -3.44 -1.37 | 0.01 0.05 -0.26 | 0.00 0.02 | 1.99 1.97", "In2 | -2.65 -0.56 -2.05 | 0.12 0.01 0.34 | 0.00 0.00 | 1.99 1.98", "O11 | -0.72 -3.29 1.14 | -0.05 -0.03 0.54 | 0.00 0.00 | -1.33 -1.34", "O12 | -2.57 -0.58 -4.44 | 0.02 0.03 -0.51 | 0.00 0.00 | -1.34 -1.34", "Ga1 | -0.84 -3.38 4.13 | 0.03 0.02 -0.20 | 0.00 0.00 | 1.96 1.99", "Ga2 | -2.53 -0.53 -7.38 | -0.01 -0.01 0.19 | 0.00 0.00 | 1.96 1.99"]}, "curves_in_HSE06": {"columns": "x | Q in u½Å | the cell's energy in eV above its own minimum, of W_In–Zn_Ga(+2) | of W_In–Zn_Ga(+1). Brackets mark a point that the curve leaves out, as one charge's electrons are changing their state there or before it, and a dash one that wasn't obtained.", "points": ["-0.70 | -5.19 | 2.691 | –", "-0.57 | -4.26 | 1.473 | –", "-0.43 | -3.15 | 0.634 | –", "-0.33 | -2.43 | 0.323 | (1.344)", "0.00 | 0.00 | 0.000 | (0.877)", "0.20 | 1.48 | 0.059 | 0.611", "0.40 | 2.97 | 0.191 | 0.386", "0.60 | 4.45 | 0.359 | 0.199", "0.80 | 5.93 | 0.563 | 0.060", "1.00 | 7.42 | 0.831 | 0.000", "1.32 | 9.81 | 1.600 | 0.276", "1.45 | 10.78 | 2.155 | 0.646", "1.61 | 11.96 | 3.197 | 1.473", "1.75 | 12.97 | 4.587 | 2.689"]}, "host_crystal": {"primitive_cell_Å": ["6.6346 0.0248 0.0275", "-1.6479 2.8543 0.0000", "1.6985 0.9806 8.6074"], "supercell_matrix": [[-2, -3, 1], [0, 3, -1], [-1, -3, -1]], "nearest_image_Å": 13.2, "means_over_directions_in_r²SCAN": {"optical_permittivity": 4.05, "static_permittivity": 11.9, "mean_longitudinal_optical_phonon_meV": 70}, "masses_of_one_band_and_valley_in_HSE06": {"electron": {"density_of_states": 0.25, "harmonic_mean": 0.25}, "hole": {"density_of_states": 2.1, "harmonic_mean": 1.7}}}, "run_times": ["HSE06 relaxation and search for lower electronic states in our DFT code, 3 runs (168 atoms): 24 to 66 s each on one H100.", "HSE06 in our DFT code: both charges' relaxations, the points of both curves, and the searches for lower electronic states (168 atoms): 277 s on one H100.", "HSE06 relaxation of the perfect supercell, and band edges in the primitive cell, in our DFT code (168 atoms): 20 s on one H200.", "HSE06 electron–phonon couplings with the band edges in our DFT code (168 atoms): 184 s on one H100.", "DD-r²SCAN in our DFT code: both charges' relaxations, the points of both curves, and the searches for lower electronic states (168 atoms): 354 s on one H100.", "DD-r²SCAN relaxation of the perfect supercell, and band edges in the primitive cell, in our DFT code (168 atoms): 27 s on one H200.", "HISS in our DFT code: both charges' relaxations, the points of both curves, and the searches for lower electronic states (168 atoms): 434 s on one H100.", "HISS relaxation of the perfect supercell, and band edges in the primitive cell, in our DFT code (168 atoms): 41 s on one H200.", "r²SCAN in our DFT code: both charges' relaxations, the points of both curves, and the searches for lower electronic states (168 atoms): 1,377 s on 32 vCPUs (AMD EPYC 9755).", "r²SCAN relaxation of the perfect supercell, and band edges in the primitive cell, in our DFT code (168 atoms): 18 s on 32 vCPUs (AMD EPYC)."]}